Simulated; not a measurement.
{"formula": "La2Ir3AgSn4", "space_group": "P-4m2", "property": "relaxed structure and formation energy", "method": {"name": "r²SCAN", "program": "dft", "known_error": "On alloys and other crystals with few anions or none in our tests, it missed measured formation enthalpies by 0.05 eV per atom and volumes by 1.5% on average. Its competing phases and elements may have used any of our builds. Put on one zero, their energies agreed within 0.13 meV per atom in nine of ten, but about one magnetic run in fifty ended in another state."}, "notes": ["A learned potential took the relaxation's first steps, and DFT finished it. No distortion of lower symmetry was looked for, except any that an order of spins or orbitals brings, so the crystal may be unstable against one.", "The values with spin–orbit coupling rest on a further run, with no atom moved. All the others leave it out.", "The hull is built from a list of measured and predicted phases of these elements, in the same method. Most of those were relaxed by a learned potential and then loosely by DFT, which in a few left the potential's cell as it was.", "In our tests the cohesive energies of 22 transition metals missed by 0.4 eV per atom on average, and a compound carries its elements' errors in proportion.", "The states at the Fermi level are averaged over about 0.1 eV.", "A label such as Ir1 counts that element's sites, in the structure's order.", "The formation energy is relative to double hcp La, fcc Ir, fcc Ag and grey Sn.", "Our list of phases has no other structure of this formula, so none was compared.", "r²SCAN puts grey tin, the reference for Sn, about 0.1 eV per atom too far below white tin, the metal (against the real difference in Mehl et al., arXiv:2010.07168). So a metal's formation energy can be about 0.1 eV too high for each Sn atom, as our fit to measured intermetallics also finds, with a wide scatter. That changes its energy above the hull only where elemental Sn is a competing phase."], "structure": {"cell": {"a": 4.561, "c": 10.844}, "sites": [["La", "2g", 0, 0.5, 0.2556], ["Ir", "1a", 0, 0, 0], ["Ir", "2g", 0, 0.5, 0.6278], ["Ag", "1b", 0.5, 0.5, 0], ["Sn", "1c", 0.5, 0.5, 0.5], ["Sn", "1d", 0, 0, 0.5], ["Sn", "2g", 0, 0.5, 0.866]], "relaxed_in": "r²SCAN", "before_relaxation": {"source": "a calculated one from the Alexandria database", "space_group": "P-4m2", "cell": {"a": 4.583, "c": 10.919}, "sites": [["La", "2g", 0, 0.5, 0.2572], ["Ir", "1a", 0, 0, 0], ["Ir", "2g", 0, 0.5, 0.6285], ["Ag", "1b", 0.5, 0.5, 0], ["Sn", "1c", 0.5, 0.5, 0.5], ["Sn", "1d", 0, 0, 0.5], ["Sn", "2g", 0, 0.5, 0.8661]]}}, "values": {"formation_energy_eV_per_atom": -0.612, "energy_above_hull_meV_per_atom": 40, "cohesive_energy_eV_per_atom": 5.13, "band_gap_eV": 0.0, "states_at_fermi_level_per_eV_per_atom": 0.52, "unenhanced_sommerfeld_coefficient_mJ_per_K2_per_mol_of_atoms": 1.23, "density_g_per_cm3": 10.58, "volume_Å3_per_atom": 22.56, "magnetic_order": "none", "formation_energy_with_spin_orbit_eV_per_atom": -0.604, "band_gap_with_spin_orbit_eV": 0.0, "states_at_fermi_level_with_spin_orbit_per_eV_per_atom": 0.54, "dimensions_of_bonding": 3, "is_polar": false, "nearest_neighbours_Å": {"Ir–Sn": 2.58, "Ag–Sn": 2.7, "La–Ir": 3.46}, "neighbours": {"La": "6 Ir (4 at 3.46 and 2 at 3.59 Å), 8 Sn (4 at 3.48 and 4 at 3.50 Å) and 2 Ag at 3.59 Å", "Ir1": "4 Sn at 2.70 Å, 4 Ag at 3.23 Å and 4 La at 3.59 Å", "Ir2": "5 Sn (1 at 2.58 and 4 at 2.67 Å) and 4 La at 3.46 Å", "Ag": "4 Sn at 2.70 Å, 4 Ir at 3.23 Å and 4 La at 3.59 Å", "Sn1 and Sn2": "4 Ir at 2.67 Å, 4 Sn at 3.23 Å and 4 La at 3.50 Å [distorted cuboctahedron]", "Sn3": "3 Ir (1 at 2.58 and 2 at 2.70 Å), 2 Ag at 2.70 Å and 4 La at 3.48 Å"}, "lowest_mixture_of_other_formulas": [{"formula": "LaIr2Sn2", "space_group": "P4/nmm", "share_of_atoms": 0.5, "formation_energy_eV_per_atom": -0.68, "structure_is_by_analogy": true}, {"formula": "LaIrSn2", "space_group": "Cmcm", "share_of_atoms": 0.4, "formation_energy_eV_per_atom": -0.779, "structure_is_by_analogy": true}, {"formula": "Ag", "share_of_atoms": 0.1}], "energy_above_that_mixture_meV_per_atom": 40}, "notes_on_the_results": {"notes": ["No lower state came from starting with parallel or opposed spins. The first, coarse run had moments, which died in the relaxation."]}, "run_times": {"relaxation_and_ground_state": ["The learned potential PET-MAD, first guess at the structure, which DFT may not use (10 atoms): 9 s on 4 vCPUs (Intel Xeon).", "r²SCAN single point, 8 runs: from 15 s (10 atoms, 144 k-points, light settings) to 65 s (20 atoms, 72 k-points, spin-polarised, light settings) on 4 vCPUs, summing to 4.5 min.", "r²SCAN single point (20 atoms, 72 k-points, spin-polarised, light settings): 22 s on 16 vCPUs (AMD EPYC).", "r²SCAN relaxation, 2 runs (10 atoms, 192 k-points, spin-polarised, 6 steps): 27 s each on 16 vCPUs (AMD EPYC).", "r²SCAN single point with band energies (10 atoms, 196 k-points, bands at 121 k-points): 17 s on 16 vCPUs (AMD EPYC).", "r²SCAN single point with density of states (10 atoms, 147 k-points, 1,176-point k-mesh for the density of states): 14 s on 16 vCPUs (AMD EPYC).", "r²SCAN+SOC single point with density of states (10 atoms, 147 k-points, 1,176-point k-mesh for the density of states): 49 s on 16 vCPUs (AMD EPYC).", "Together these used 60 vCPU-minutes."]}}